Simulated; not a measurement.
{"formula": "Co(C6H7ON)(SCN)2", "space_group": "P-1", "property": "a calculation that gave no result", "of": {"calculation": "the peeling of one layer"}, "method": {"name": "the peeling of one layer, for the crystal as relaxed in r²SCAN+rVV10", "program": "The DFT code for the ground state"}, "notes": ["The remaining notes are on the crystal's structure and ground state.", "Without a U, the gap in r²SCAN+rVV10 of a compound with moments on an open d shell can be several times too narrow.", "r²SCAN+rVV10 can choose the wrong magnetic order, or give one to a crystal that really has none."], "caution": "The crystal's structure or ground state is in some doubt; see the notes after the results.", "structure": {"cell": {"a": 7.673, "b": 8.238, "c": 10.302, "alpha": 61.61, "beta": 64.96, "gamma": 75.07}, "sites": [["Co", "2i", 0.1196, 0.1543, -0.0094], ["C", "2i", 0.0838, 0.7541, 0.3604], ["C", "2i", 0.1672, 0.5761, 0.8356], ["C", "2i", 0.1754, 0.6203, 0.4597], ["C", "2i", 0.2369, 0.6233, 0.1765], ["C", "2i", 0.2997, 0.4812, 0.4194], ["C", "2i", 0.3305, 0.4881, 0.2734], ["C", "2i", 0.3907, 0.3275, 0.5292], ["C", "2i", 0.4783, 0.0424, 0.1359], ["O", "2i", 0.0189, 0.8825, 0.1305], ["N", "2i", 0.1136, 0.7515, 0.2225], ["N", "2i", 0.1514, 0.4245, 0.8619], ["N", "2i", 0.3707, 0.0389, 0.8914], ["H", "2i", 0.0153, 0.1355, 0.6155], ["H", "2i", 0.1451, 0.6232, 0.5712], ["H", "2i", 0.253, 0.6361, 0.0626], ["H", "2i", 0.3826, 0.3581, 0.6235], ["H", "2i", 0.3171, 0.2007, 0.5855], ["H", "2i", 0.4264, 0.3852, 0.2346], ["H", "2i", 0.4595, 0.7051, 0.5338], ["S", "2i", 0.1914, 0.7855, 0.8008], ["S", "2i", 0.2683, 0.1562, 0.1726]], "relaxed_in": "r²SCAN+rVV10", "starting_structure": "a measured one from the Crystallography Open Database"}, "ground_state": {"method": "r²SCAN+rVV10", "program": "dft", "energy_above_hull_meV_per_atom": 324, "magnetic_order": "antiferromagnetic"}, "notes_on_the_results": {"notes": ["The crystal's layers are hooked into each other, so they can't be taken apart.", "The remaining notes are on the crystal's structure and ground state.", "The crystal's relaxation moved far from the starting structure.", "Its volume ends 7% smaller and its cell's c ends 7% longer than in the measured structure from which it began. The calculation leaves out thermal and zero-point expansion."]}}